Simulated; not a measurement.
{"film": "amorphous InGaZnO₄ of low density (4.75 g/cm³)", "defect": "one H in an oxygen vacancy", "method": "Plane-wave PAW DFT in VASP 6.6.1, with the potentials In_d, Ga_d_GW, Zn, O and H, at 450 eV, in a periodic amorphous cell of about 72 metal atoms, made self-consistent at the one k-point (¼, ¼, ¼). Each run begins with a rough one in PBEsol, which in a charged cell gives a BRMIX warning, as it starts from neutral atoms. Every run is a single point at a structure that r²SCAN relaxed in our DFT code, in a cell that a learned potential had quenched. A defect's structure is a minimum from a search about one site. It needn't be the lowest there, nor its charge the stable one. The cell has one defect for about 100 O, and a uniform background cancels any charge. Its O are matched to the perfect film's by the least movement, which also names any vacant site, and a distance from the defect is from the nearest of that site and its H. r²SCAN and LAK are meta-GGAs, and HSE06 is a screened hybrid. A shift is a core electron's binding energy, as XPS sees it, less its element's mean in the perfect cell. An initial-state shift has no hole, and is that of the depth of r²SCAN's 1s level, for the metals too. A shift with the hole comes from the cost in total energy of taking an electron from one atom's O 1s, In 3d, Ga 2p or Zn 2p shell and out of the cell, while the valence electrons relax, without spin, and the atoms and the other core electrons are held. That cost less the 1s level's depth is set against its mean over eight O, or two atoms of that metal, drawn at random from the perfect cell, and the difference is added to the initial-state shift. A defect's cell is aligned with the perfect one on the levels of the half of the atoms that lie furthest from the defect. The atoms described are any hydroxyl's O, the nearest metal to any H on metal and, where electrons are trapped, the nearby metal or pair of metals whose spheres gain most s electrons in r²SCAN. Beside an H, those must also match the metals that hold the electrons in our DFT code. If that leaves no O or no metal, the most changed one is added, which is that within 4 Å whose 1s level the defect moves most, up or down. In, Ga and Zn count as bonded to O within 2.65, 2.35 and 2.5 Å, and to H within 2.45, 2.2 and 2.25, and H to O within 1.3.", "film's_making": "The film is modelled by 8 cubic, periodic and stoichiometric cells of 168 atoms, with no surface and no hydrogen of their own. A learned potential cooled each from a melt, at 10 K/ps from 1,900 to 700 K, in a swollen box that it then released, which left it less dense, with wider voids. r²SCAN relaxed the cells to zero pressure, though a cube keeps a shear stress of about 1 GPa, and aged them: it put a vacancy (neutral, and +2) or a proton at each O, or a hydride beside each metal atom, relaxed, undid that and relaxed again, and kept any form that was over 0.04 eV lower with no O–O or metal–metal bond. A wider search can still find lower ones. A sputtered or ALD film isn't made so, and its structure may differ.", "known_errors": "An initial-state shift can have the wrong sign beside a defect: in our first 450 or so defects, r²SCAN's hole added 0.4 to 1.0 eV at a hydroxyl, and took 0.3 to 1.0 eV from a metal with trapped electrons, 0.2 ± 0.1 from a hydride's metal and 0.1 ± 0.2 from an O beside a vacancy. Beside a charged defect that was alone, with no free carriers, the shifts would be roughly 0.2 eV higher for each positive charge and lower for each negative one, which can be 100% of them, and that isn't added. The few drawn atoms leave the zero of the shifts with a hole unsure by about 0.04 eV, or 8% of a shift of 0.5 eV. In five defects' cells, a cutoff of 600 eV or four k-points moved r²SCAN's shifts by at most 0.01 eV, or 2% of their mean size. Between gases, such shifts were within about 5% of those of PySCF with all electrons, though each metal had only two or three gases. No larger cell was tried, and no second code has repeated a film.", "lab_check": "Against hydroxyls' measured O 1s shifts in eight crystalline hydroxides and oxyhydroxides, r²SCAN's were 14% (0.16 eV) off on average, mostly too small, which passes our bar of 25%. LAK's and HSE06's were 12% off. In amorphous InGaZnO₄, ZnGa₂O₄ and ZnAl₂O₄, seven separations of O 1s from a metal's line, less the same in that metal's own oxide, were 92% (0.23 eV) off in r²SCAN, which misses that bar, though the sources themselves scatter by 0.1 to 0.3 eV. The shifts of metal–metal bonds in GaSe and InSe had the right sign and were 33% too small, but are too few for a test. No shift at a vacancy or a hydride was checked.", "series": "XPS shifts: single H atoms in oxygen vacancies in amorphous InGaZnO₄ of low density (4.75 g/cm³)", "cell": {"name": "cell 8, site 141", "atoms_with_no_defect": "In24 Ga24 Zn24 O96", "side_Å": 13.98, "film's_density_g/cm³": 4.75}, "charge": "−1", "hydrogen_is": "H on metal", "metals_about_the_vacant_site_in_the_perfect_film": "In2Ga", "atoms_within_4_Å_of_the_defect_or_described_below,_by_their_numbers_in_this_cell,_xyz_in_Å": "the vacant site: -0.05 -0.28 -0.16; H 167: 0.00 0.00 0.00; Ga 35: -1.22 0.36 0.89; O 159: 0.91 -0.12 -2.53; In 3: 2.17 -1.41 0.74; O 111: -1.74 -1.17 1.91; O 81: -0.77 1.75 2.07; O 107: 1.44 -0.36 2.45; O 164: -2.76 1.03 0.19; Zn 67: 1.11 1.56 2.26; O 138: 3.01 0.08 -0.49; Ga 40: 1.38 -1.89 -2.53; O 79: 0.93 -2.91 1.54; O 127: 2.18 -2.63 -1.00; O 163: -2.63 -0.60 -2.33; O 105: -0.34 -2.54 -2.75; In 2: -0.11 -1.82 2.98; Ga 44: -2.93 1.12 -1.69; O 161: 2.22 2.57 1.12; In 22: 2.45 1.19 -2.45; O 140: -1.64 1.89 -2.71; In 0: -0.97 -0.21 -3.78; Zn 63: -2.73 -2.71 1.39; Ga 32: 3.57 1.70 0.29", "about_this_form": ["In r²SCAN this form's highest filled level lies over the conduction edge or within 0.3 eV of it, so in a larger cell the band may take its electrons.", "Its H is bonded as at charge +1, and metals nearby trap the two further electrons. Except in Ga-rich films with no In, such forms nearly always lie over their site's form at +1 in HSE06, even with the Fermi level at the conduction edge."], "atoms": [{"line": "O 1s of atom 140", "is": "the most changed O within 4 Å", "neighbours_(and_how_many_O_each_metal_has)": "Ga at 1.81 Å (4 O), Zn at 1.86 Å (3 O), In at 2.44 Å (4 O)", "from_the_defect_Å": 3.69, "in_the_perfect_film": "Ga at 1.86 Å (4 O), Zn at 1.92 Å (3 O), In at 2.21 Å (5 O)", "moved_from_there_Å": 0.34, "initial-state_shift_in_r²SCAN_eV": -0.78, "of_which_the_change_from_the_perfect_film_eV": -1.05, "shift_with_the_hole_eV": {"r²SCAN": -0.89, "LAK": -0.86, "HSE06": -1.0}}, {"line": "Ga 2p of atom 35", "is": "the nearest metal to an H on metal", "neighbours": "O at 1.82, 1.88 and 1.91 Å; H at 1.55 Å; nearest metal Zn at 2.96 Å", "from_the_defect_Å": 1.55, "in_the_perfect_film": "O at 1.83, 1.83, 1.85 and 1.88 Å; nearest metal Zn at 2.99 Å", "moved_from_there_Å": 0.14, "initial-state_shift_in_r²SCAN_eV": 0.05, "of_which_the_change_from_the_perfect_film_eV": 0.05, "shift_with_the_hole_eV": {"r²SCAN": -0.04, "LAK": -0.01, "HSE06": -0.08}}, {"line": "In 3d of atom 0", "is": "a metal with a share of the trapped electrons", "neighbours": "O at 2.24, 2.25, 2.44 and 2.63 Å; nearest metal Ga at 3.15 Å", "from_the_defect_Å": 3.74, "in_the_perfect_film": "O at 2.03, 2.07, 2.10, 2.19 and 2.21 Å; nearest metal Ga at 2.85 Å", "moved_from_there_Å": 1.63, "s_electrons_gained_in_r²SCAN": 0.32, "initial-state_shift_in_r²SCAN_eV": -0.57, "of_which_the_change_from_the_perfect_film_eV": -0.6, "shift_with_the_hole_eV": {"r²SCAN": -1.32, "LAK": -1.2, "HSE06": -1.47}}], "other_atoms_within_4_Å": {"columns": "the atom (and its neighbours), its distance from the defect in Å, its initial-state shift in r²SCAN, and the change in that from the perfect film, in eV", "rows": ["O 159 (In2Ga) 2.57 -0.61 -0.50", "In 3 (5 O, was 6 O) 2.65 0.09 0.27", "O 111 (InGaZn) 2.81 0.49 -0.02", "O 81 (Ga2Zn) 2.82 0.08 -0.06", "O 107 (In3Zn) 2.86 0.24 0.19", "O 164 (InGa2) 2.95 -0.03 -0.17", "Zn 67 (4 O) 2.96 -0.50 0.06", "O 138 (In2GaZn) 3.05 -0.01 0.03", "Ga 40 (4 O) 3.21 -0.64 -0.42", "O 79 (In3) 3.28 -0.18 0.11", "O 127 (In2Ga) 3.36 -0.12 0.06", "O 163 (In2Ga) 3.39 -0.30 -0.74", "O 105 (InGa2) 3.46 -0.68 -0.75", "In 2 (5 O) 3.49 0.16 0.12", "Ga 44 (4 O) 3.55 -0.35 -0.72", "O 161 (GaZn2) 3.58 0.39 0.04", "In 22 (5 O) 3.66 -0.18 -0.03", "Zn 63 (4 O) 3.94 0.27 -0.07", "Ga 32 (4 O) 3.96 -0.28 0.05"]}, "initial-state_shifts_in_r²SCAN_of_the_cell's_95_O": {"mean_change_from_the_perfect_film_of_the_12_within_4_Å_eV": -0.24, "greatest_eV": {"here": 0.73, "at_the_same_sites_in_the_perfect_film": 0.72}, "number_over_+0.8_eV": {"here": 0, "at_the_same_sites_in_the_perfect_film": 0}}, "rough_addition_to_the_shifts_beside_the_defect_if_it_were_alone,_with_no_background_or_free_carriers,_as_a_point_charge_in_the_film's_calculated_static_permittivity_eV": -0.3, "mean_seconds_for_one_hole_on_16_vCPUs,_with_the_last_two_starting_from_r²SCAN's_orbitals": {"the start in PBEsol": 339, "r²SCAN": 560, "LAK": 717, "HSE06": 2793}, "run_times": ["r²SCAN ground state, with core levels and field gradients, in VASP, 2 runs (168 atoms): 836 to 868 s each on 16 vCPUs (AMD EPYC).", "single points with a core hole in r²SCAN, then LAK, then HSE06, in VASP, 3 runs (168 atoms): 3,512 to 5,525 s each on 16 vCPUs (AMD EPYC, Intel Xeon).", "LAK ground state, with core levels and field gradients, in VASP (168 atoms): 1,095 s on 16 vCPUs (Intel Xeon).", "HSE06 ground state, with core levels and field gradients, in VASP (168 atoms): 2,225 s on 16 vCPUs (AMD EPYC)."]}